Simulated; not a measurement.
{"formula": "Cs2NaCdF6", "space_group": "Fm-3m", "property": "Bader charges", "method": {"name": "r²SCAN, with Bader's analysis of the density", "program": "our DFT code", "known_error": "In our tests on over 100 crystals, our DFT code's and VASP's mean charges of an element differed by 0.01 e in the median, and by about 0.3 e at most, in perchlorates, where our DFT code's match a calculation with all the electrons."}, "notes": ["A Bader charge is not an oxidation state: in a salt it's usually smaller, and in an alloy it also counts how the atoms share the space.", "Our own script averages the atoms' charges, and gives any maximum of the density on a bond between two like atoms of a non-metal or metalloid to those atoms.", "Electrons between the atoms, as in an electride, count as an atom's unless the density has a maximum there.", "The remaining notes are on the crystal's structure and ground state.", "Without a U, r²SCAN can turn an insulating oxide or halide with moments into a metal.", "r²SCAN can give a metal moments that are too large, or that the real one lacks, and can choose the wrong order."], "caution": "The crystal's structure or ground state is in some doubt; see the notes after the results.", "structure": {"cell": {"a": 8.916}, "sites": [["Cs", "8c", 0.25, 0.25, 0.25], ["Na", "4a", 0, 0, 0], ["Cd", "4b", 0.5, 0.5, 0.5], ["F", "24e", 0.2591, 0, 0]], "relaxed_in": "r²SCAN", "starting_structure": "a calculated one from the Alexandria database"}, "values": {"mean_charges_e": {"Cs": 0.92, "Na": 0.91, "Cd": 1.62, "F": -0.73}, "mean_basin_volumes_Å3": {"Cs": 31.9, "Na": 8.2, "Cd": 12.6, "F": 15.5}}, "ground_state": {"method": "r²SCAN", "program": "our DFT code", "energy_above_hull_meV_per_atom": 4, "magnetic_order": "ferromagnetic"}, "notes_on_the_results": {"notes": ["The remaining notes are on the crystal's structure and ground state.", "The Cd ions lie on a symmetry axis and, by a rough count from the net moment, may have their d level partly filled. Uniform strains that split it led to no clearly lower state, but no run started from a Jahn–Teller distortion that alternates from ion to ion. So r²SCAN could have missed a gap that needs such a distortion, or an order of the orbitals or charges."]}, "run_times": {"this_property": ["Our DFT code, r²SCAN single point with Bader charges (10 atoms, 8×8×8 k-mesh, spin-polarised): 47 s on 4 vCPUs (Intel Xeon)."]}}